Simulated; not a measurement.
{"formula": "CaAgPO4", "space_group": "Cmcm", "property": "surface energy and band edges", "of": {"face": "(0 1 0)", "termination": "half a plane of O, with Ag at 0.62 Å beneath it as cut"}, "method": {"name": "r²SCAN on a slab, with HSE06 for the band edges that are marked so", "program": "dft", "known_error": "In our tests on ten faces, ionisation energies were on average 0.4 eV off in HSE06 and 0.8 in r²SCAN, and up to 1.1 and 1.7 too low (MgO), and seven faces' affinities 0.3 and 0.4 eV off on average, and up to 0.9 and 1.2; the surface energy is untested."}, "notes": ["The cut leaves half of one plane on each side, and a face that ends in a whole plane can have very different values.", "The cut breaks 10.2 Ca–O (2.31 Å) bonds per nm², besides 10.2 Ag–O (2.84 Å) contacts, for the two new faces together.", "The slab is bare and stoichiometric. A learned potential (PET-OMat) chose its cut and starting positions, from which r²SCAN relaxed it, with its middle held. A reconstruction may have been missed.", "The remaining notes are on the crystal's structure and ground state.", "r²SCAN puts Cu's and Ag's filled d levels too high, so such a compound's gap is typically 0.8 to 1.5 eV too narrow, and can close."], "values": {"surface_energy_J_per_m2": 0.77, "ionisation_energy_eV": 6.54, "electron_affinity_eV": 4.0, "ionisation_energy_hse06_eV": 7.4, "electron_affinity_hse06_eV": 3.62, "gap_at_face_eV": 2.54, "tensile_surface_stress_averaged_over_directions_N_per_m": 1.9, "outer_atoms_move_out_from_slab_middle_A": {"O": -0.2}}, "structure": {"cell": {"a": 5.625, "b": 9.147, "c": 6.992}, "sites": [["Ag", "4c", 0, 0.3144, 0.25], ["Ca", "4a", 0, 0, 0], ["P", "4c", 0, 0.6554, 0.25], ["O", "8f", 0, 0.2467, 0.5721], ["O", "8g", 0.2236, 0.5541, 0.25]], "relaxed_in": "r²SCAN", "starting_structure": "a calculated one, made by putting other elements into a structure from the Materials Project or the Crystallography Open Database and relaxing it with the learned potential PET-OMat", "slab": {"atoms": 70, "thickness_A": 22.9, "surface_cell": {"a": 5.63, "b": 6.99, "gamma": 90.0}}}, "ground_state": {"method": "r²SCAN", "program": "dft", "energy_above_hull_meV_per_atom": 21, "magnetic_order": "none"}, "run_times": {"this_property": ["The learned potential PET-OMat, first guess at the structure, which DFT may not use (14 atoms): 9 s on 4 vCPUs (Intel Xeon).", "The learned potential PET-OMat, screening and relaxations of candidate slabs, 4 runs (at most 128 atoms): from 1.9 min (1 face) to 12 min (12 faces) on 16 vCPUs, summing to 22 min.", "r²SCAN relaxation in a fixed cell, 6 runs (cell with vacuum): from 19 s (84 atoms, 6 k-points, 5 steps) to 50 s (84 atoms, 6 k-points, 6 steps) on 16 vCPUs, summing to 3.7 min.", "r²SCAN relaxation in a fixed cell (42 atoms, 9 k-points, cell with vacuum, 6 steps): 4 s on one H100 GPU.", "r²SCAN single point, 9 runs (cell with vacuum): from 8 s (56 atoms, 6 k-points) to 64 s (84 atoms, 8 k-points) on 16 vCPUs, summing to 4.8 min.", "r²SCAN single point, 4 runs: from 9 s (14 atoms, 72 k-points) to 48 s (42 atoms, 6 k-points, cell with vacuum) on 4 vCPUs, summing to 1.9 min.", "r²SCAN single point with band energies, 3 runs (bands at 22 k-points, cell with vacuum): from 86 s (70 atoms, 12 k-points) to 2.2 min (84 atoms, 8 k-points) on 16 vCPUs (Intel Xeon), summing to 5.3 min.", "r²SCAN single point with band energies, 2 runs (14 atoms, bands at 1 k-point): 9 s (48 k-points) and 12 s (64 k-points) on 4 vCPUs (Intel Xeon).", "HSE06 single point with band energies (14 atoms, 64 k-points, bands at 2 k-points): 19 s on 16 vCPUs (AMD EPYC).", "HSE06 single point, 3 runs (6 k-points, cell with vacuum): from 41 s (42 atoms) to 2.4 min (56 atoms) on 16 vCPUs (Intel Xeon), summing to 5.2 min.", "Together these used 11 vCPU-hours and 4 s of an H100.", "These runs were for 4 cuts of its faces together."]}}